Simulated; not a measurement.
{"property": "hyperfine couplings of a paramagnetic defect, as ESR and ENDOR would see them", "host": "4H-SiC", "formula": "SiC", "defect": "Mg on a site of Si", "symbol": "Mg_Si", "charge": 1, "spin_S": "3/2", "lies_on": "the quasi-cubic site of Si", "method": "Every coupling is calculated by DFT, and not measured, in the plane-wave PAW program VASP 6.6.1 (a patched build), with the tensors as in Szász, Hornos, Marsman and Gali (Phys. Rev. B 88, 075202). Each is under its method's name: the screened hybrid HSE06; DD-PBE0, an unscreened hybrid with a share of 1/ε∞ = 0.151 of exact exchange (with ε∞ from r²SCAN in our DFT code); the meta-GGA r²SCAN; or the GGA PBEsol. With less exact exchange a trapped carrier tends to spread further. The cell has 160 sites, on r²SCAN's lattice from our DFT code, with the Γ point alone, a cutoff of 405 eV and the PAW files C, Mg_pv and Si_GW. The starting structure and the spin came from an earlier search over sites, shapes and spins, in r²SCAN and HSE06 in our DFT code. HSE06 relaxed it at that spin, aiming at forces under 0.05 eV/Å. Each method was then made self-consistent at that one structure and spin, from HSE06's orbitals. To show the one k-point's error, which is probably smaller in the hybrids, PBEsol was also run on a 2×2×2 Monkhorst–Pack mesh. The contact term includes VASP's perturbative term for the core's polarisation at C, which VASP finds with a GGA's potential in every method. It leaves out the frozen core's polarisation at Mg and Si. The calculation is scalar-relativistic, with no spin–orbit coupling, and so has no g shift and no orbital term. It has no vibrations either. Nuclear spins, moments and abundances are from EasySpin's table, after Stone (IAEA INDC(NDS)-0658 and 0650).", "lab_check": "For nuclei other than transition-metal guests' own, the method passed its check against 73 measured couplings of 45 centres: HSE06's median error in a coupling's size was 7%, with 65 within 30%. DD-PBE0's was 7%, r²SCAN's 10% and PBEsol's 19%. HSE06's median error in 16 measured quadrupole couplings' sizes was 8%, and 58 of 71 centres had the point group of their source's model. Signs weren't checked, and many of the measured values were read from abstracts or from others' tables. Another 8 measured centres have no finished calculation.", "known_error": "In tests in HSE06 on a few centres, the largest coupling of the atom with the most spin changed by up to 7% in a cell twice as large (5 centres, in SiC, AlN, Si₃N₄ and HfO₂), by up to 3% with a higher cutoff and finer grids (9 centres), and by under 1% when relaxed further (10). In the first two of those tests, weaker couplings changed by up to 11% and 6%. All of those were at the Γ point. For five more centres in smaller cells of InGaZnO₄, In₂O₃ and ZnO, three of them at a mean-value point, the higher cutoff and finer grids changed none by over 4%. In narrower gaps the spin reaches further, and the errors are larger: for Se⁺ in Si, in PBEsol, 512 sites on a mesh changed the nearest Si's coupling by about 20%, and a weaker one by over a factor of two. Each PAW file was tested on a few small radicals or free ions, against all-electron X2C in PySCF in the same functional, with the coupling's operator by our own code. Each isotope below has VASP's error in a for the worst test with s-like spin, and for the worst with pure p or d spin, whose a comes from polarisation alone, where there was such a test. Those errors are percentages of the all-electron HSE06 value, and a positive one lies on the side away from zero. With p or d spin, much of r²SCAN's and PBEsol's difference from HSE06 in a is this error in the core's treatment, so b and the atoms' spins compare the functionals more fairly. The field gradients weren't tested in that way. Quadrupole couplings of B, Zn, Ga, Ge and In may be somewhat off. Searching 61 defects again, with three times the random moves, found a lower state at 7 of their 183 stable charges (4%).", "definitions": "Couplings are for H = S·A·I, with the state's whole spin S, and include the sign of the isotope's magnetic moment. The isotropic part a is the contact term. The axial part b is half of the dipolar principal value of largest size, so an axial tensor has a + 2b along its axis and a − b across it. At g = 2, 28.0 MHz splits a line by 1 mT. Vzz is the electric field gradient's principal value of largest size, and η is |Vxx − Vyy|/|Vzz|. In the methods other than HSE06, b and Vzz are from the principal values whose axes lie nearest to HSE06's. An atom's spin is the net spin, in electrons, of all the space that is nearer to it than to any other atom, so a vacancy's is shared among its neighbours. The parts by angular momentum are those within its PAW sphere, which misses much of a diffuse orbital and can take in some of a neighbour's. Places are in Å from the defect's middle. They and the axes are in the Cartesian frame of the primitive cell below. A small v is a vacancy.", "notes": ["Another state, with Sz = 1/2, was relaxed too, and in HSE06 lies 0.16 eV above this one. That one has opposed spins, and so is a mixture of spin states, whose own energies usually lie further apart."], "structure_in_HSE06": {"in_words": "One Mg lies on a 4-fold site of Si, with 4 C at 2.11 to 2.16 Å.", "atoms_as_element_x_y_z_spin": ["Mg 0.00 0.00 0.00 0.15", "C 0.00 2.01 -0.65 0.47", "C 1.74 -1.00 -0.65 0.47", "C -1.75 -1.01 -0.65 0.47", "C 0.00 0.00 2.16 0.47"]}, "spin_on_all_atoms_by_element": {"HSE06": {"C": 2.77, "Mg": 0.15, "Si": 0.08}, "DD-PBE0": {"C": 2.74, "Mg": 0.14, "Si": 0.12}, "r²SCAN": {"C": 2.79, "Mg": 0.14, "Si": 0.07}, "PBEsol": {"C": 2.67, "Mg": 0.12, "Si": 0.21}, "PBEsol on the mesh": {"C": 2.64, "Mg": 0.14, "Si": 0.22}}, "isotopes": {"²⁵Mg": {"I": "5/2", "γ/2π_MHz/T": -2.608, "Q_barn": 0.199, "natural_abundance_percent": 10.0, "tests_on_radicals": {"with s-like spin": {"all_electron_a_in_HSE06_MHz": -177, "VASP's_error_percent": {"HSE06": 0, "r²SCAN": -6, "PBEsol": 0}}, "VASP's_error_in_b_in_HSE06_percent": 1}}, "¹³C": {"I": "1/2", "γ/2π_MHz/T": 10.708, "natural_abundance_percent": 1.07, "tests_on_radicals": {"with s-like spin": {"all_electron_a_in_HSE06_MHz": 288, "VASP's_error_percent": {"HSE06": 1, "r²SCAN": 9, "PBEsol": 5}}, "with pure p spin": {"all_electron_a_in_HSE06_MHz": 83.2, "VASP's_error_percent": {"HSE06": 5, "r²SCAN": 40, "PBEsol": 19}}, "VASP's_error_in_b_in_HSE06_percent": 3}}, "²⁹Si": {"I": "1/2", "γ/2π_MHz/T": -8.465, "natural_abundance_percent": 4.6832, "tests_on_radicals": {"with s-like spin": {"all_electron_a_in_HSE06_MHz": -416, "VASP's_error_percent": {"HSE06": 1, "r²SCAN": -5, "PBEsol": 2}}, "with pure p spin": {"all_electron_a_in_HSE06_MHz": -145, "VASP's_error_percent": {"HSE06": 3, "r²SCAN": -15, "PBEsol": 8}}, "VASP's_error_in_b_in_HSE06_percent": -1}}}, "about_the_shells": "No symmetry was imposed on the runs. The approximate point group has those of the crystal's operations that keep the nearby atoms within 0.07 Å (0.2 Å in a flexible network, if its bonds match), and the main spins and their couplings within 15%, in HSE06 or on a mesh if one was run. Spins and tensors are averaged over it, since the supercell and its k-point often have less symmetry than the defect. Where they split like nuclei by more than that, the group found is too low. A shell is the nuclei of one element that lie about as far from the defect's middle and whose principal values match within about 5% of the largest, by symmetry or by chance. Its values are their mean, and its place, neighbours and axis are those of one of them. Only the defect's own atoms, those with the most spin and the most strongly coupled are given, and none that lies nearly as close to the defect's image in the next cell. The values are for one frozen structure, whose spin can be gathered on fewer atoms than ESR finds. A real centre that hops or tunnels between like distortions shows their average, and one on another of the host's sites may differ.", "approximate_point_group": "C3v", "shells": [{"nucleus": "²⁵Mg", "count": 1, "role": "the defect's own", "place_Å": "0.00 0.00 0.00", "from_the_nearest_atom_with_the_most_spin_Å": 2.11, "neighbours": "4 C at 2.11 to 2.16 Å", "spin_on_each_atom": {"HSE06": 0.152, "DD-PBE0": 0.144, "r²SCAN": 0.139, "PBEsol": 0.118, "PBEsol on the mesh": 0.137}, "spin_in_its_sphere_in_HSE06": {"s": -0.013, "p": 0.058, "d": 0.021}, "isotropic_a_MHz": {"HSE06": 11.5, "DD-PBE0": 8.52, "r²SCAN": 6.09, "PBEsol": 2.86, "PBEsol on the mesh": 2.97}, "axial_b_MHz": {"HSE06": 0.07, "DD-PBE0": 0.07, "r²SCAN": 0.08, "PBEsol": 0.09, "PBEsol on the mesh": 0.05}, "principal_values_in_HSE06_MHz": [11.6, 11.4, 11.4], "axis_of_b_in_HSE06": "0.00 0.00 1.00", "quadrupole_coupling_eQVzz/h_MHz": {"HSE06": 2.8, "DD-PBE0": 2.76, "r²SCAN": 2.73, "PBEsol": 2.48, "PBEsol on the mesh": 2.98}, "η_in_HSE06": 0.0}, {"nucleus": "¹³C", "count": 4, "role": "the one with the most spin in HSE06", "place_Å": "0.00 0.00 2.16", "neighbours": "3 Si at 1.86 Å and 1 Mg at 2.16 Å", "spin_on_each_atom": {"HSE06": 0.471, "DD-PBE0": 0.435, "r²SCAN": 0.426, "PBEsol": 0.341, "PBEsol on the mesh": 0.369}, "spin_in_its_sphere_in_HSE06": {"s": 0.014, "p": 0.257}, "isotropic_a_MHz": {"HSE06": 13.2, "DD-PBE0": 10.8, "r²SCAN": 20.8, "PBEsol": 7.51, "PBEsol on the mesh": 8.42}, "core's_part_of_a_in_HSE06_MHz": -17.6, "axial_b_MHz": {"HSE06": 14.6, "DD-PBE0": 13.4, "r²SCAN": 13.3, "PBEsol": 9.72, "PBEsol on the mesh": 10.9}, "principal_values_in_HSE06_MHz": [42.4, -1.54, -1.13], "axis_of_b_in_HSE06": "0.00 0.00 1.00"}, {"nucleus": "²⁹Si", "count": 6, "place_Å": "1.57 2.70 0.06", "from_the_nearest_atom_with_the_most_spin_Å": 1.86, "neighbours": "4 C at 1.86 to 1.88 Å", "spin_on_each_atom": {"HSE06": 0.002, "DD-PBE0": 0.004, "r²SCAN": 0.002, "PBEsol": 0.009, "PBEsol on the mesh": 0.009}, "spin_in_its_sphere_in_HSE06": {"s": -0.003, "p": -0.004, "d": 0.009}, "isotropic_a_MHz": {"HSE06": 9.67, "DD-PBE0": 8.58, "r²SCAN": 8.81, "PBEsol": 5.96, "PBEsol on the mesh": 5.46}, "axial_b_MHz": {"HSE06": -0.39, "DD-PBE0": -0.41, "r²SCAN": -0.4, "PBEsol": -0.36, "PBEsol on the mesh": -0.34}, "principal_values_in_HSE06_MHz": [10.2, 9.91, 8.89], "axis_of_b_in_HSE06": "0.66 0.73 0.16"}, {"nucleus": "²⁹Si", "count": 6, "place_Å": "0.00 -1.81 2.59", "from_the_nearest_atom_with_the_most_spin_Å": 1.86, "neighbours": "4 C at 1.86 to 1.90 Å", "spin_on_each_atom": {"HSE06": 0.004, "DD-PBE0": 0.006, "r²SCAN": 0.003, "PBEsol": 0.01, "PBEsol on the mesh": 0.01}, "spin_in_its_sphere_in_HSE06": {"s": -0.003, "p": -0.005, "d": 0.009}, "isotropic_a_MHz": {"HSE06": 8.2, "DD-PBE0": 7.25, "r²SCAN": 7.69, "PBEsol": 4.93, "PBEsol on the mesh": 5.2}, "axial_b_MHz": {"HSE06": -0.33, "DD-PBE0": -0.34, "r²SCAN": -0.32, "PBEsol": -0.29, "PBEsol on the mesh": -0.33}, "principal_values_in_HSE06_MHz": [8.65, 8.42, 7.53], "axis_of_b_in_HSE06": "0.00 0.84 -0.54"}, {"nucleus": "¹³C", "count": 6, "place_Å": "1.55 4.47 -0.58", "from_the_nearest_atom_with_the_most_spin_Å": 2.91, "neighbours": "4 Si at 1.88 to 1.90 Å", "spin_on_each_atom": {"HSE06": 0.064, "DD-PBE0": 0.067, "r²SCAN": 0.07, "PBEsol": 0.07, "PBEsol on the mesh": 0.064}, "spin_in_its_sphere_in_HSE06": {"s": 0.003, "p": 0.039}, "isotropic_a_MHz": {"HSE06": 3.49, "DD-PBE0": 3.06, "r²SCAN": 4.92, "PBEsol": 2.46, "PBEsol on the mesh": 3.42}, "core's_part_of_a_in_HSE06_MHz": -2.7, "axial_b_MHz": {"HSE06": 2.33, "DD-PBE0": 2.36, "r²SCAN": 2.4, "PBEsol": 2.14, "PBEsol on the mesh": 2.09}, "principal_values_in_HSE06_MHz": [8.15, 1.25, 1.06], "axis_of_b_in_HSE06": "0.34 0.94 -0.10"}, {"nucleus": "¹³C", "count": 3, "place_Å": "0.00 -1.79 4.48", "from_the_nearest_atom_with_the_most_spin_Å": 2.93, "neighbours": "4 Si at 1.88 to 1.90 Å", "spin_on_each_atom": {"HSE06": 0.051, "DD-PBE0": 0.053, "r²SCAN": 0.054, "PBEsol": 0.052, "PBEsol on the mesh": 0.053}, "spin_in_its_sphere_in_HSE06": {"s": 0.003, "p": 0.031}, "isotropic_a_MHz": {"HSE06": 3.95, "DD-PBE0": 3.51, "r²SCAN": 4.76, "PBEsol": 2.77, "PBEsol on the mesh": 2.74}, "core's_part_of_a_in_HSE06_MHz": -2.06, "axial_b_MHz": {"HSE06": 1.94, "DD-PBE0": 1.98, "r²SCAN": 2.02, "PBEsol": 1.76, "PBEsol on the mesh": 1.84}, "principal_values_in_HSE06_MHz": [7.83, 2.08, 1.93], "axis_of_b_in_HSE06": "0.00 -0.32 0.95"}, {"nucleus": "²⁹Si", "count": 1, "place_Å": "0.00 0.00 5.08", "from_the_nearest_atom_with_the_most_spin_Å": 2.93, "neighbours": "4 C at 1.88 to 1.89 Å", "spin_on_each_atom": {"HSE06": -0.003, "DD-PBE0": -0.003, "r²SCAN": -0.003, "PBEsol": -0.001, "PBEsol on the mesh": -0.001}, "spin_in_its_sphere_in_HSE06": {"s": 0.001, "p": -0.001, "d": -0.001}, "isotropic_a_MHz": {"HSE06": -2.88, "DD-PBE0": -2.35, "r²SCAN": -1.74, "PBEsol": -1.0, "PBEsol on the mesh": -2.52}, "axial_b_MHz": {"HSE06": -0.2, "DD-PBE0": -0.17, "r²SCAN": -0.18, "PBEsol": -0.13, "PBEsol on the mesh": -0.14}, "principal_values_in_HSE06_MHz": [-3.27, -2.68, -2.68], "axis_of_b_in_HSE06": "0.00 0.00 1.00"}, {"nucleus": "¹³C", "count": 1, "place_Å": "0.00 0.00 -3.07", "from_the_nearest_atom_with_the_most_spin_Å": 3.15, "neighbours": "4 Si at 1.90 to 1.92 Å", "spin_on_each_atom": {"HSE06": 0.059, "DD-PBE0": 0.063, "r²SCAN": 0.065, "PBEsol": 0.066, "PBEsol on the mesh": 0.07}, "spin_in_its_sphere_in_HSE06": {"s": 0.002, "p": 0.037}, "isotropic_a_MHz": {"HSE06": 2.08, "DD-PBE0": 2.08, "r²SCAN": 3.78, "PBEsol": 2.19, "PBEsol on the mesh": 3.4}, "core's_part_of_a_in_HSE06_MHz": -2.6, "axial_b_MHz": {"HSE06": -0.9, "DD-PBE0": -1.01, "r²SCAN": -1.05, "PBEsol": -1.11, "PBEsol on the mesh": -1.1}, "principal_values_in_HSE06_MHz": [2.98, 2.98, 0.28], "axis_of_b_in_HSE06": "0.00 0.00 1.00"}], "zero_field_splitting": {"about": "It's for H = D(Sz² − S(S+1)/3) + E(Sx² − Sy²), and has only the electrons' magnetic dipole interaction, in one spin-polarised determinant. That leaves out spin–orbit coupling, which matters beside heavier atoms, or where two spins share one atom or a diatomic. It isn't corrected for spin contamination, which can change it by tens of per cent. A D or an E under about 150 MHz can be wholly the supercell's, and where E is near D/3, D's sign means little. Unless symmetry makes it zero, a small E beside a large D is rough, and is given only as a bound. It missed its check against 8 measured centres in diamond, SiC and h-BN: HSE06's median error in D's size was 42%, with 6 too large, and PBEsol's was 23%.", "D_MHz": {"HSE06": 89, "DD-PBE0": 110, "r²SCAN": 126, "PBEsol": 141}, "size_of_E_MHz": {"HSE06": 0, "DD-PBE0": 0, "r²SCAN": 0, "PBEsol": 0}}, "agreement_between_methods": {"about": "Each is against HSE06. The overlap is 1 − Σ|s − s′|/Σ(|s| + |s′|) over all atoms, and is 1 where their spins are the same. The counts and the mean are over the shells above that have a principal value of 5 MHz or more in HSE06, and the mean is of the changes' sizes, in the principal value whose axis lies nearest to that of HSE06's largest.", "DD-PBE0": {"overlap_of_the_atoms'_spins": 0.95, "shells_with_the_same_sign_of_a": "6 of 6", "same_strongest_shell": true, "mean_change_in_the_largest_principal_value_percent": 11}, "r²SCAN": {"overlap_of_the_atoms'_spins": 0.93, "shells_with_the_same_sign_of_a": "6 of 6", "same_strongest_shell": true, "mean_change_in_the_largest_principal_value_percent": 17}, "PBEsol": {"overlap_of_the_atoms'_spins": 0.82, "shells_with_the_same_sign_of_a": "6 of 6", "same_strongest_shell": true, "mean_change_in_the_largest_principal_value_percent": 38}}, "host_crystal": {"space_group": "P6_3mc", "primitive_cell_Å": ["3.0779 0.0000 0.0000", "-1.5390 2.6655 0.0000", "0.0000 0.0000 10.0772"], "supercell_matrix": [[0, 4, 0], [2, -1, -1], [-5, -2, 0]], "nearest_image_Å": 12.3}, "run_times": ["a rough start in PBEsol or PBEsol+U, an HSE06 relaxation, and the couplings in HSE06 and then in the three other methods, and in PBEsol on a mesh, in VASP (160 atoms): 2,065 s on 16 vCPUs (Intel Xeon).", "a rough start in PBEsol or PBEsol+U and an HSE06 relaxation of the other state, in VASP (160 atoms): 1,291 s on 16 vCPUs (AMD EPYC)."]}